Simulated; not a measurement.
{"formula": "Bi6RuO12", "space_group": "P-1", "property": "core-level shift in X-ray photoemission", "of": {"line": "Bi 4f", "reference": "bismuth, in space group 166"}, "method": {"name": "r²SCAN without spin–orbit coupling, with a core electron lifted to the Fermi level on one atom in a supercell of 76 atoms, and the valence electrons relaxed (ΔSCF). Our own script subtracts the reference crystal's result", "program": "VASP 6.6.1", "known_error": "Our only tests on magnets were ten lines of Fe, Co, Ni, NiO, Co₃Sn₂S₂, CuBi₂O₄ and VN (to which r²SCAN gives moments), of which divalent Cu's lay 1.5 eV below the measured one, and the others from 0.7 below to 0.4 above, while in ionic oxides without moments most lines were about 1 eV too high."}, "notes": ["The sites of Bi are numbered as the structure lists them, and a value without a site is the mean over its atoms.", "A positive shift is a higher binding energy than the reference's. The initial-state part is from the level's depth in the ground state, and the screening part is positive where the hole is screened less well than in the reference. Satellites, vibrations and surfaces are left out.", "The level's depth is from the crystal's own cell, and the screening part from two runs of the supercell with the same settings, with the hole and without. There the hole's atom is a species of its own, and the others may have softer PAW files.", "The reference was calculated at its measured structure.", "The remaining notes are on the crystal's structure and ground state.", "Without a U, r²SCAN can turn an insulating oxide or halide with moments into a metal.", "The magnetic orders were compared without spin–orbit coupling, which is strong on Ru, and can change which is lowest.", "r²SCAN can give a metal moments that are too large, or that the real one lacks, and can choose the wrong order."], "caution": "Some of these results are doubtful; see the notes after them.", "structure": {"cell": {"a": 6.677, "b": 6.685, "c": 6.745, "alpha": 98.67, "beta": 101.7, "gamma": 100.15}, "sites": [["Bi", "2i", 0.1476, 0.5865, 0.2908], ["Bi", "2i", 0.2913, 0.1429, 0.5837], ["Bi", "2i", 0.4176, 0.7075, 0.8531], ["Ru", "1a", 0, 0, 0], ["O", "2i", 0.0144, 0.7153, 0.9351], ["O", "2i", 0.0716, 0.9769, 0.2895], ["O", "2i", 0.1747, 0.4158, 0.5426], ["O", "2i", 0.2948, 0.0684, 0.9898], ["O", "2i", 0.4256, 0.5514, 0.1772], ["O", "2i", 0.4412, 0.8003, 0.5583]], "relaxed_in": "r²SCAN", "starting_structure": "a calculated one from the Alexandria database"}, "values": {"binding_energy_from_the_fermi_level_eV": 157.21, "binding_energy_shift_eV": 0.21, "initial_state_part_eV": -0.54, "screening_part_eV": 0.74, "binding_energy_from_the_fermi_level_by_site_eV": {"Bi1": 157.19, "Bi2": 157.22, "Bi3": 157.23}, "binding_energy_shift_by_site_eV": {"Bi1": 0.19, "Bi2": 0.22, "Bi3": 0.23}, "initial_state_part_by_site_eV": {"Bi1": -0.51, "Bi2": -0.58, "Bi3": -0.51}, "screening_part_by_site_eV": {"Bi1": 0.7, "Bi2": 0.8, "Bi3": 0.74}, "counted_from": "the Fermi level", "reference_counted_from": "the Fermi level"}, "ground_state": {"method": "r²SCAN", "program": "our DFT code", "energy_above_hull_meV_per_atom": 25, "magnetic_order": "antiferromagnetic"}, "notes_on_the_results": {"notes": ["The spins were started in the crystal's antiferromagnetic order. The reference, bismuth, is calculated with no moments allowed, so any shift includes what the moments themselves do.", "A magnetic oxide or halide that has no gap here may be a false metal, whose orbitals can rearrange throughout the supercell once the hole lowers the symmetry, and so make the hole too cheap. A cell of 38 atoms gives the same cost within 0.1 eV, which shows no sign of such a rearrangement. It doesn't tell whether the real crystal has a gap.", "In the supercell of the reference, bismuth, the hole raises the Fermi level by 0.3 eV, so these energies may all be too low by up to that much.", "The remaining notes are on the crystal's structure and ground state.", "The crystal's relaxation began in space group R-3 with 19 atoms in the primitive cell, and didn't keep that symmetry.", "Against the structure on which the magnetic orders were first compared, the lowest one's relaxation strains the crystal by up to 2.0% and shifts atoms by up to 0.12 Å."]}, "run_times": {"this_property": ["VASP, r²SCAN ground state with its core levels, 2 runs: 60 s (2 atoms, 15×15×15 k-mesh) and 2.4 h (38 atoms, 192 k-points, spin-polarised) on 16 vCPUs (AMD EPYC).", "VASP, r²SCAN ΔSCF core-level binding energy from a ground state and a core-hole run, 7 runs: from 3.5 min (32 atoms, 3×3×3 k-mesh) to 52 min (76 atoms, 24 k-points, spin-polarised) on 16 vCPUs, summing to 3.1 h.", "Together these used 89 vCPU-hours.", "Its runs, timed or not, include those on its reference."]}}